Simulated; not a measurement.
{"formula": "C18H2BrClF10", "space_group": "P-1", "property": "orbital make-up of the electronic states", "method": {"name": "r²SCAN+rVV10, with Löwdin's projections of the states", "program": "our DFT code", "known_error": "In our tests on 61 crystals, our DFT code and VASP agreed within 0.05 eV on a centre and 1 point on a share nine times in ten, but another choice of orbitals often changes a share by 10 to 60% of itself, and typically moves a centre by 0.1 eV, or by 0.3 for an early metal's d and 0.7 for a metal's p."}, "notes": ["Our DFT code projects the states on free atoms' orbitals, made orthogonal by Löwdin's method, and our own script averages over energy, so counts and shares are approximate.", "A shell's centre is the mean energy of the middle 80% of its filled states, over all its element's atoms, and its marks are the means around their 10% and 90% points. Its count includes its share of the bonds, so a formally empty shell has one too.", "Energies are from the valence-band top, and states are counted down to −12 eV. A shell may have gaps between its marks, so its centre is a mean and needn't be a level. Weight in a distant band can pull a mark far out, and the centre too.", "The shares of the highest filled and the lowest empty state are means over any states that are degenerate with them. Those within 0.3 eV can differ, since a flatter band nearby can outweigh that state.", "The rest of the states lies in shells that aren't named, such as most elements' outer s, or in no orbital, as between the atoms.", "These states are calculated without spin–orbit coupling, which would split Br 4p.", "The remaining notes are on the crystal's structure and ground state.", "In a crystal of molecules, the gap in r²SCAN+rVV10 was typically 35 to 45% narrower than by G₀W₀ in our tests."], "caution": "Some of these results are doubtful; see the notes after them.", "structure": {"cell": {"a": 7.217, "b": 9.154, "c": 12.706, "alpha": 102.23, "beta": 91.82, "gamma": 97.23}, "sites": [["C", "2i", 0.0142, 0.2264, 0.4521], ["C", "2i", 0.0167, 0.8724, 0.7396], ["C", "2i", 0.0766, 0.2293, 0.3499], ["C", "2i", 0.1403, 0.874, 0.5367], ["C", "2i", 0.1716, 0.9745, 0.7277], ["C", "2i", 0.1929, 0.205, 0.8779], ["C", "2i", 0.224, 0.4498, 0.2798], ["C", "2i", 0.2391, 0.3387, 0.3383], ["C", "2i", 0.2342, 0.974, 0.625], ["C", "2i", 0.2707, 0.0815, 0.8224], ["C", "2i", 0.2865, 0.3049, 0.9667], ["C", "2i", 0.3771, 0.5508, 0.2671], ["C", "2i", 0.4141, 0.336, 0.3866], ["C", "2i", 0.4467, 0.0611, 0.8597], ["C", "2i", 0.4618, 0.2808, 1.0018], ["C", "2i", 0.4315, 0.5629, 0.6241], ["C", "2i", 0.4574, 0.8415, 0.0513], ["C", "2i", 0.4504, 0.4551, 0.684], ["H", "2i", 0.0842, 0.3049, 0.5221], ["H", "2i", 0.3551, 0.0517, 0.615], ["Br", "2i", 0.2245, 0.8704, 0.397], ["Cl", "2i", 0.0613, 0.1251, 0.1332], ["F", "2i", 0.025, 0.2304, 0.8455], ["F", "2i", 0.0588, 0.4625, 0.2356], ["F", "2i", 0.2101, 0.4225, 0.0184], ["F", "2i", 0.2653, 0.5679, 0.5769], ["F", "2i", 0.289, 0.8628, 0.017], ["F", "2i", 0.3027, 0.3576, 0.6946], ["F", "2i", 0.3611, 0.6525, 0.2078], ["F", "2i", 0.4374, 0.2344, 0.4456], ["F", "2i", 0.4462, 0.6239, 0.9135], ["F", "2i", 0.4739, 0.0573, 0.1899]], "relaxed_in": "r²SCAN+rVV10", "starting_structure": "a measured one from the Crystallography Open Database"}, "values": {"filled_shells": {"C 2p": {"electrons_per_atom": 2.5, "centre_eV": -5.49, "lower_mark_eV": -10.2, "upper_mark_eV": -0.6}, "H 1s": {"electrons_per_atom": 0.7, "centre_eV": -5.85, "lower_mark_eV": -10.1, "upper_mark_eV": -3.5}, "Br 4p": {"electrons_per_atom": 5.0, "centre_eV": -2.05, "lower_mark_eV": -5.2, "upper_mark_eV": -0.5}, "Cl 3p": {"electrons_per_atom": 5.0, "centre_eV": -2.92, "lower_mark_eV": -6.3, "upper_mark_eV": -1.1}, "F 2p": {"electrons_per_atom": 5.2, "centre_eV": -6.18, "lower_mark_eV": -9.4, "upper_mark_eV": -3.3}}, "shares_within_0.3_eV_of_the_valence_band_top_percent": {"C 2p": 59, "Br 4p": 19, "Cl 3p": 12, "F 2p": 8, "the rest": 1}, "shares_within_0.3_eV_of_the_conduction_band_bottom_percent": {"C 2p": 90, "F 2p": 3, "Br 4p": 1, "the rest": 6}, "shares_of_the_highest_filled_state_percent": {"C 2p": 59, "Br 4p": 21, "Cl 3p": 17, "F 2p": 2, "the rest": 1}, "shares_of_the_lowest_empty_state_percent": {"C 2p": 90, "F 2p": 3, "the rest": 7}}, "ground_state": {"method": "r²SCAN+rVV10", "program": "our DFT code", "energy_above_hull_meV_per_atom": 308, "magnetic_order": "none"}, "notes_on_the_results": {"notes": ["What a shell has below the lowest energy that is counted, as in the 2s bands of N, O and F, is left out, so its count can be short. That limit may run through a band here, so the marks and centres of C 2p and H 1s may depend on it.", "The remaining notes are on the crystal's structure and ground state.", "Its volume ends 7% smaller than in the measured structure from which it began. The calculation leaves out thermal and zero-point expansion."]}, "run_times": {"this_property": ["Our DFT code, r²SCAN+rVV10 single point with density of states (64 atoms, 36 k-points, 280-point k-mesh for the density of states): 7.2 min on 16 vCPUs (Intel Xeon)."]}}